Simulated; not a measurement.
{"formula": "Co7Rh", "space_group": "P-6m2", "property": "electric field gradients and quadrupole couplings", "method": {"name": "r²SCAN", "program": "dft", "known_error": "In our tests on 74 crystals, none a known magnet or with a U, 83 quadrupole couplings lay typically 10% from the measured ones, but small ones can be far off, and in four salts with nearly degenerate d orbitals Fe's Mössbauer splittings were mostly 1.6 to 3 times too large."}, "notes": ["The gradients are for atoms at rest. Vzz is the tensor's principal value of largest size. A coupling is the size of eQVzz/h, for the isotope's tabulated quadrupole moment Q (Stone, IAEA, INDC(NDS)-0833, 2021). A site's number counts its element's sites in the structure's order.", "The gradients are those of the magnetic state, whose order, uneven filling of the orbitals or slight distortion can give a site a gradient or an asymmetry that the structure's symmetry forbids. Where it makes a site's atoms differ, the largest is given. An NQR line leaves out the hyperfine field of that order, which would split it.", "The remaining notes are on the crystal's structure and ground state.", "r²SCAN puts the magnetic metals Cr, Fe and Co too low in energy beside many of their compounds, so one that has been made can seem unstable, most of all where that element is among its competing phases.", "r²SCAN can give a metal moments that are too large, or that the real one lacks, and can choose the wrong order."], "caution": "Some of these results are doubtful; see the notes after them.", "values": {"sites": {"Co1": {"Vzz_1e21_V_per_m2": 0.65, "asymmetry": 0.0, "Vzz_axis": "along c", "isotope": "59Co", "quadrupole_coupling_size_MHz": 6.58, "highest_NQR_line_MHz": 1.41}, "Co2": {"Vzz_1e21_V_per_m2": -0.8, "asymmetry": 0.26, "Vzz_axis": "along c", "isotope": "59Co", "quadrupole_coupling_size_MHz": 8.08, "highest_NQR_line_MHz": 1.72}, "Co3": {"Vzz_1e21_V_per_m2": 0.18, "asymmetry": 0.97, "isotope": "59Co", "quadrupole_coupling_size_MHz": 1.81, "highest_NQR_line_MHz": 0.348}, "Rh": {"Vzz_1e21_V_per_m2": null}}}, "structure": {"cell": {"a": 5.038, "c": 4.063}, "sites": [["Co", "1a", 0, 0, 0], ["Co", "3j", 0.5046, 0.4954, 0], ["Co", "3k", 0.8331, 0.1669, 0.5], ["Rh", "1d", "1/3", "2/3", 0.5]], "relaxed_in": "r²SCAN", "starting_structure": "a calculated one from the Alexandria database"}, "ground_state": {"method": "r²SCAN", "program": "dft", "energy_above_hull_meV_per_atom": 39, "magnetic_order": "ferromagnetic"}, "notes_on_the_results": {"notes": ["In 10²¹ V/m², Vzz comes out as −0.2 (asymmetry 0.00) at Rh. That isn't given as a value, since it changes much with the k-points.", "At Co1, a coarser mesh of k-points changes the gradient by 6%.", "At Co3, a coarser mesh of k-points changes the gradient by 24%.", "By Löwdin's projections, Co1's d orbitals hold 7.77 electrons, and dxy + dx²−y² − (dxz + dyz)/2 − dz² is +0.04, with z along the axis of Vzz; Co2's d orbitals hold 7.75 electrons, and dxy + dx²−y² − (dxz + dyz)/2 − dz² is +0.02, with z along the axis of Vzz; Co3's d orbitals hold 7.75 electrons, and dxy + dx²−y² − (dxz + dyz)/2 − dz² is −0.03, with z along the axis of Vzz. These counts move charge from anions to cations, so they compare only between sites with like neighbours, and to about 0.03 electron. A positive imbalance makes Vzz more positive, but uneven p orbitals, which aren't counted, often outweigh it.", "Where the asymmetry is near 1, Vzz's sign and axis say little.", "The remaining notes are on the crystal's structure and ground state.", "The ground state leaves out spin–orbit coupling, which is strong on Rh, and can change or remove the moments, and with them the order and any gap."]}, "run_times": {"this_property": ["r²SCAN single point with electric field gradients, 2 runs (8 atoms, spin-polarised): 60 s (2,704 k-points) and 1.7 min (5,120 k-points) on 16 vCPUs (AMD EPYC).", "r²SCAN single point (8 atoms, 1,200 k-points, spin-polarised): 2.2 min on 4 vCPUs (AMD EPYC).", "Together these used 52 vCPU-minutes."]}}